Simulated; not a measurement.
{"formula": "Sc4RhPdGa2", "space_group": "R-3m", "property": "Bader charges", "method": {"name": "r²SCAN, with Bader's analysis of the density", "program": "our DFT code", "known_error": "In our tests on over 100 crystals, our DFT code's and VASP's mean charges of an element differed by 0.01 e in the median, and by about 0.3 e at most, in perchlorates, where our DFT code's match a calculation with all the electrons."}, "notes": ["A Bader charge is not an oxidation state: in a salt it's usually smaller, and in an alloy it also counts how the atoms share the space.", "Our own script averages the atoms' charges, and gives any maximum of the density on a bond between two like atoms of a non-metal or metalloid to those atoms.", "Electrons between the atoms, as in an electride, count as an atom's unless the density has a maximum there."], "structure": {"cell": {"a": 4.674, "c": 22.881}, "sites": [["Sc", "6c", 0, 0, 0.1234], ["Sc", "6c", 0, 0, 0.3737], ["Rh", "3a", 0, 0, 0], ["Pd", "3b", 0, 0, 0.5], ["Ga", "6c", 0, 0, 0.2493]], "relaxed_in": "r²SCAN", "starting_structure": "a calculated one from the Alexandria database"}, "values": {"mean_charges_e": {"Sc": 1.53, "Rh": -1.95, "Pd": -1.72, "Ga": -1.23}, "mean_basin_volumes_Å3": {"Sc": 11.2, "Rh": 26.9, "Pd": 26.1, "Ga": 23.2}}, "ground_state": {"method": "r²SCAN", "program": "our DFT code", "energy_above_hull_meV_per_atom": 38, "magnetic_order": "none"}, "run_times": {"this_property": ["Our DFT code, r²SCAN single point with Bader charges (8 atoms, 784 k-points): 15 s on 4 vCPUs (AMD EPYC)."]}}